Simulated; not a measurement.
{"series": "Guests put into the same voids of amorphous Ti₄₇N₃₃O₂₀, in which only the guest changes", "guest": "Be", "host": "amorphous Ti₄₇N₃₃O₂₀", "what": "One extra Be atom, put in turn into each cell's roomiest void and the roomiest that lies 4.5 Å or more from that, and the lowest way that was found out of the place in which it comes to rest. That can be the site of a host atom, which it has pushed away. These are single hops, often uphill or with neighbours moving too, and not a path across the film.", "method": "Plane-wave PAW DFT in our DFT code, in neutral cells at the host's own lattice, with a Gaussian smearing of 0.1 eV and no vibrational terms. r²SCAN relaxed the atoms to about 0.025 eV/Å, and ran climbing-image elastic bands to 0.06, at the one k-point (¼, ¼, ¼) and without the program's default test that a top has only one unstable direction. Its energies are single points with a search for lower electronic states, on a shifted 2×2×2 mesh, with a smooth cutoff centred on 540 eV, and are extrapolated to no smearing. PBEsol and RPBE have the same structures, scaled to the host's volume in that functional, with no relaxation or search of their own, so a very low barrier can come out negative. They start from r²SCAN's state, or for a foreign guest from V to Ni afresh, with a moment on it.", "search": "The learned potential PET-MAD-S 1.6 let the guest fall, up to six times, to any lower state that it found within 2 Å or behind a barrier under 0.3 eV. It then pulled it in up to 16 directions until it rested in a well 2 Å or more away, and relaxed up to six of those paths. r²SCAN ran up to four of the lowest. From r²SCAN's start, another learned potential then made bands to up to 32 points around the guest, and r²SCAN ran up to three of the lowest. Where r²SCAN met a lower start, both searches proposed again from there, for up to six rounds in all. r²SCAN's lowest band from the last start that moves the guest 1.8 Å or more is given, with any that ends in a well preferred.", "definitions": "The solution energy is the cell's with the guest, less the host's and that of an atom of the guest's element. Where the host relaxed to a lower state once the guest was taken out, that state is the reference (host_settled_by_eV). The barrier is the path's top over its start, and the top over the element is the sum of those two. Any settling of the glass along the path counts in its top and end. An element's reference is its crystal, relaxed in each functional: hexagonal close-packed Be. A rate is (kT/h) exp(−barrier/kT), with that prefactor assumed, for a guest that is already at the start. It ignores the hop back, and so is no rate of diffusion. Neighbours lie within 0.45 Å of the sum of the two covalent radii. Charges and volumes are Bader's, and are null where the program warned of unstable basins at or beside the guest, and for Be, whose charges proved erratic. Moments are Hirshfeld's, and in a host that is otherwise no magnet a small one on the cell alone may be an artefact. atoms_near lists those within 3.6 Å of the guest, by their x, y and z from it in Å. band is at the one k-point, and gives each image's distance of the guest from its start in Å, and its energy in eV. Of the other bands, an unfinished one was usually stopped as too high, so its top is no saddle, and one to no well ends under 0.05 eV below its top. band's_warnings are the program's own codes. estimated_change_at_a_relaxed_volume_eV comes from the pressures and the bulk modulus, and isn't included in any value.", "lab_check": "This missed its check. It rests on three loose measurements of Cu's activation energy, with a mark of 25% on average. The last probably includes the energy of solution, and our mean top over the element is 58% under it. We found no value that we could use for amorphous Ta–N, Ta–Si–N, Ti–Si–N, W–N or a carbide. In 32 scored cases in metallic glasses the same barrier was on average 53% off, and too low in all. So these single hops' barriers and rates shouldn't be taken for those of long-range diffusion. No solution energy was checked.", "known_errors": "Sites differ, so in nitrides and carbides a case's mean solution energy has a standard error of about 0.24 eV (34% of its typical size), and its mean barrier one of 0.23 eV (18%). In other hosts those are 0.16 eV (26%) and 0.18 eV (16%). A missed path leaves a barrier too high, and a missed site leaves a solution energy too high and usually its barrier too low. A settling of the glass that no run exposed counts as binding, and leaves a solution energy too low. The later rounds of the search lowered the first round's top by over 0.1 eV in 161 of 791 voids. In 5% of hops the motion across the top is chiefly the host's, so the barrier of the guest's own step may differ. In 15 cases, a search twice as hard from another seed moved 90 solution energies by a mean of 0.24 eV (31% of their mean size): 22 down and 14 up by over 0.1 eV, and at worst by 2.0. It moved 88 barriers by a mean of 0.29 eV (22% of their mean size): 22 down and 24 up by over 0.1 eV, and at worst by 2.5. It moved those 15 cases' mean barriers by a mean of 0.16 eV (12% of their mean size). Going from the one k-point to the mesh moved 1309 barriers of voids and vacancies by a mean of 0.05 eV (5% of their mean size), and a 3×3×3 mesh then moved 16 voids' barriers by a mean of 0.02 eV (1% of their mean size). VASP's r²SCAN, on the same structures, differed from 23 barriers by a mean of 0.005 eV (0.5% of their mean size). The test of a top's order left 13 voids' barriers unchanged, 12 of them in metallic glasses. Three more, in trial cells of nitrides, gave no comparison, as the repeat found a lower start. No larger cell was tried.", "the_host": {"cells": "3 periodic cells with no surface, chosen from four or five for a low energy and no strong Bragg peak, though so small a cell can be partly ordered or demixed. Learned potentials quenched them from the melt (NEP89, under 1 GPa, at about 400 K/ps; PET-MAD-S 1.6 at about 700 K/ps), with springs to keep hot anions from pairing. The learned PET-MAD-S 1.6 annealed each briefly and kept whichever of 400 or more local disturbances, swaps of unlike atoms among them, lowered it, and r²SCAN relaxed it to about zero stress. Such a glass can still settle further, and a deposited film can be more porous, less pure or crystalline.", "atoms_in_a_cell": {"N": 40, "O": 24, "Ti": 56}, "in_r²SCAN_without_spin": {"density_g_cm3": 4.66, "one_cell's_rough_bulk_modulus_GPa": 180, "states_at_the_Fermi_level_per_eV_and_atom": 0.39, "mean_Bader_charges_e": {"N": -1.72, "O": -1.32, "Ti": 1.79}}}, "over_the_voids": {"solution_energy_eV": {"count": 6, "mean": {"r²SCAN": -0.19, "PBEsol": -0.36, "RPBE": 0.0}, "r²SCAN's_range": [-0.92, 0.22], "r²SCAN's_standard_error": 0.22, "methods'_agreement_beyond_0.05_eV": {"on_each_member's_sign": {"agree": 2, "disagree": 1, "too_close_to_tell": 3}, "on_each_pair's_order": {"agree": 9, "disagree": 3, "too_close_to_tell": 3}}}, "barrier_eV": {"count": 6, "mean": {"r²SCAN": 0.98, "PBEsol": 0.92, "RPBE": 0.84}, "r²SCAN's_range": [0.64], "r²SCAN's_standard_error": 0.15, "methods'_agreement_beyond_0.05_eV": {"on_each_member's_sign": {"agree": 6, "disagree": 0}, "on_each_pair's_order": {"agree": 9, "disagree": 2, "too_close_to_tell": 4}}}, "top_over_the_element_eV": {"count": 6, "mean": {"r²SCAN": 0.78, "PBEsol": 0.57, "RPBE": 0.84}, "r²SCAN's_range": [0.09], "r²SCAN's_standard_error": 0.26, "methods'_agreement_beyond_0.05_eV": {"on_each_member's_sign": {"agree": 4, "disagree": 2}, "on_each_pair's_order": {"agree": 13, "disagree": 1, "too_close_to_tell": 1}}}}, "voids": [{"cell": 1, "doubts": ["Some of these results are doubtful; see the notes after them."], "solution_energy_eV": {"r²SCAN": -0.84, "PBEsol": -1.0, "RPBE": -0.74}, "barrier_eV": {"r²SCAN": 0.98, "PBEsol": 0.79, "RPBE": 0.96}, "top_over_the_element_eV": {"r²SCAN": 0.14, "PBEsol": -0.21, "RPBE": 0.22}, "end_over_start_eV": {"r²SCAN": 0.74, "PBEsol": 0.58, "RPBE": 0.71}, "log10_of_the_hop's_rate_per_s": {"100 °C": {"r²SCAN": -0.3, "PBEsol": 2.2, "RPBE": -0.1, "spread": 2.5}, "400 °C": {"r²SCAN": 5.8, "PBEsol": 7.2, "RPBE": 5.9, "spread": 1.4}}, "host_settled_by_eV": {"r²SCAN": 0.35}, "in_r²SCAN": {"start's_distance_from_the_void_Å": 2.3, "at_the_start": {"neighbours": {"N": {"count": 2, "shortest_Å": 1.65, "mean_Å": 1.68}, "O": {"count": 1, "shortest_Å": 1.58, "mean_Å": 1.58}, "Ti": {"count": 4, "shortest_Å": 2.52, "mean_Å": 2.7}}, "charge_e": null, "moment_μB": 0.0, "cell's_moment_μB": 1.0, "atoms_near": "O 0.85 0.75 -1.10; N 0.20 0.71 1.47; N -1.59 -0.45 -0.49; N 0.66 -2.15 -0.53; Ti -1.69 1.27 1.36; Ti 0.70 -0.88 -2.27; Ti -1.29 -2.41 -0.10; Ti 0.94 2.77 0.65; Ti 0.97 -0.03 3.04; N -1.12 2.97 0.37; Ti 2.94 0.72 -1.27; O -2.52 -0.46 2.10; Ti 1.02 -2.84 1.46; Ti -3.33 -0.50 0.24; N -0.96 -2.78 1.72; Ti 0.93 2.35 -2.56"}, "host_atoms_displaced_over_1_Å_at_the_start": {"N": 2, "Ti": 2}, "rise_in_the_cell's_pressure_on_insertion_GPa": 0.89, "estimated_change_at_a_relaxed_volume_eV": {"solution_energy": 0.07, "barrier": -0.12}, "at_the_top": {"neighbours": {"N": {"count": 2, "shortest_Å": 1.71, "mean_Å": 1.73}, "Ti": {"count": 6, "shortest_Å": 2.3, "mean_Å": 2.82}}, "charge_e": null, "moment_μB": 0.0, "cell's_moment_μB": 0.1, "atoms_near": "N -0.01 -1.19 1.23; N -1.36 1.08 0.25; O 0.97 1.13 1.57; Ti -0.96 0.44 2.04; N -1.24 -1.80 -1.68; Ti -0.89 -2.68 0.16; Ti 1.86 -2.01 0.96; Ti 2.58 1.22 0.69; Ti 1.06 1.17 -2.51; Ti -0.80 2.81 -0.67; O -1.04 1.40 -2.45; Ti 0.73 -2.03 -2.14; Ti 2.90 -0.57 -1.30; N 2.62 1.49 -1.20; N 3.14 -0.71 0.53; Ti -1.67 -0.38 -2.94; N 1.02 -3.31 -0.24"}, "moving_most_across_the_top": "the guest", "at_the_end": {"neighbours": {"N": {"count": 2, "shortest_Å": 1.77, "mean_Å": 1.79}, "O": {"count": 1, "shortest_Å": 1.66, "mean_Å": 1.66}, "Ti": {"count": 5, "shortest_Å": 2.25, "mean_Å": 2.78}}, "charge_e": null, "moment_μB": 0.0, "cell's_moment_μB": 0.0}, "jump_Å": 2.44, "neighbours_left_behind": 6, "other_atoms_that_moved_over_1_Å": [], "band": [[0.0, 0.0], [0.5, 0.2], [0.7, 0.35], [0.7, 0.27], [0.8, 0.32], [0.9, 0.39], [1.2, 0.5], [1.7, 0.45], [1.9, 0.5], [2.2], [2.4, 0.69]], "other_bands'_tops_eV": ["1.32 (to no well)", "1.34 (unfinished)", "1.48 (unfinished)", "1.52 (unfinished)", "1.15 (unfinished)"], "moved_with_spin": false, "rise_in_the_cell's_pressure_from_start_to_top_GPa": -1.35}, "notes_on_the_results": {"doubts": ["The host settled by 0.3 eV around this guest, so its cell is no longer quite the one that other guests met."]}}, {"cell": 1, "solution_energy_eV": {"r²SCAN": 0.1, "PBEsol": 0.01, "RPBE": 0.35}, "barrier_eV": {"r²SCAN": 0.64, "PBEsol": 0.43, "RPBE": 0.42}, "top_over_the_element_eV": {"r²SCAN": 0.73, "PBEsol": 0.43, "RPBE": 0.77}, "end_over_start_eV": {"r²SCAN": 0.1, "PBEsol": -0.15, "RPBE": -0.16}, "log10_of_the_hop's_rate_per_s": {"100 °C": {"r²SCAN": 4.3, "PBEsol": 7.1, "RPBE": 7.2, "spread": 2.9}, "400 °C": {"r²SCAN": 8.4, "PBEsol": 10.0, "RPBE": 10.0, "spread": 1.6}}, "in_r²SCAN": {"start's_distance_from_the_void_Å": 0.5, "at_the_start": {"neighbours": {"N": {"count": 2, "shortest_Å": 1.66, "mean_Å": 1.69}, "O": {"count": 1, "shortest_Å": 1.61, "mean_Å": 1.61}, "Ti": {"count": 6, "shortest_Å": 2.53, "mean_Å": 2.65}}, "charge_e": null, "moment_μB": 0.0, "cell's_moment_μB": 0.1}, "host_atoms_displaced_over_1_Å_at_the_start": {}, "rise_in_the_cell's_pressure_on_insertion_GPa": -0.03, "estimated_change_at_a_relaxed_volume_eV": {"solution_energy": 0.0, "barrier": 0.0}, "at_the_top": {"neighbours": {"N": {"count": 2, "shortest_Å": 1.56, "mean_Å": 1.58}, "Ti": {"count": 5, "shortest_Å": 2.37, "mean_Å": 2.61}}, "charge_e": null, "moment_μB": 0.0, "cell's_moment_μB": 1.4, "atoms_near": "N -0.08 -1.52 -0.36; N 0.71 1.42 -0.19; N -2.19 0.35 -0.09; Ti -1.13 1.95 -0.72; Ti -1.51 -0.67 -1.72; Ti 1.34 -2.03 0.82; Ti 1.08 0.93 -2.40; O 2.72 -0.87 0.06; O 1.27 -0.85 2.43; Ti 2.72 1.10 0.17; N -0.96 1.06 -2.70; Ti 0.91 0.99 2.75; O -1.10 0.78 2.76; Ti -1.22 -3.04 0.26; Ti -2.61 1.34 1.59; O 1.12 -0.96 -3.11; O -1.69 2.96 0.98; O -2.62 -2.21 -0.97; Ti -3.29 -1.27 0.70; N -0.13 -3.03 1.93"}, "moving_most_across_the_top": "the guest", "at_the_end": {"neighbours": {"N": {"count": 2, "shortest_Å": 1.61, "mean_Å": 1.64}, "O": {"count": 1, "shortest_Å": 1.6, "mean_Å": 1.6}, "Ti": {"count": 5, "shortest_Å": 2.34, "mean_Å": 2.59}}, "charge_e": null, "moment_μB": 0.0, "cell's_moment_μB": 0.8}, "jump_Å": 2.39, "neighbours_left_behind": 5, "other_atoms_that_moved_over_1_Å": [], "band": [[0.0, 0.0], [0.4, 0.16], [0.8, 0.2], [1.1, 0.4], [1.4, 0.62], [2.0, 0.46], [2.4, 0.09]], "other_bands'_tops_eV": ["0.62", "0.74", "0.79", "0.79 (unfinished)", "1.07 (unfinished)"], "moved_with_spin": false, "rise_in_the_cell's_pressure_from_start_to_top_GPa": 0.4}}, {"cell": 2, "solution_energy_eV": {"r²SCAN": 0.22, "PBEsol": 0.01, "RPBE": 0.4}, "barrier_eV": {"r²SCAN": 0.77, "PBEsol": 0.83, "RPBE": 0.73}, "top_over_the_element_eV": {"r²SCAN": 0.99, "PBEsol": 0.84, "RPBE": 1.13}, "end_over_start_eV": {"r²SCAN": 0.38, "PBEsol": 0.38, "RPBE": 0.27}, "log10_of_the_hop's_rate_per_s": {"100 °C": {"r²SCAN": 2.5, "PBEsol": 1.7, "RPBE": 3.1, "spread": 1.4}, "400 °C": {"r²SCAN": 7.4, "PBEsol": 6.9, "RPBE": 7.7, "spread": 0.8}}, "host_settled_by_eV": {"r²SCAN": 0.09}, "in_r²SCAN": {"start's_distance_from_the_void_Å": 0.7, "at_the_start": {"neighbours": {"N": {"count": 2, "shortest_Å": 1.78, "mean_Å": 1.82}, "O": {"count": 2, "shortest_Å": 1.66, "mean_Å": 1.68}, "Ti": {"count": 5, "shortest_Å": 2.54, "mean_Å": 2.68}}, "charge_e": null, "moment_μB": 0.0, "cell's_moment_μB": 0.5, "atoms_near": "O -0.73 0.24 -1.47; O 1.13 -1.26 -0.05; N -1.10 -0.66 1.24; N -0.01 1.79 0.44; Ti -2.23 -1.04 -0.61; Ti -0.66 1.09 2.20; O 1.35 0.52 2.20; Ti 0.74 -1.52 2.04; O 1.71 1.39 -1.64; Ti -0.02 2.39 -1.46; Ti 0.82 -0.08 -2.74; Ti 1.99 2.08 1.15; O -3.03 0.82 -0.11; N -1.56 -2.96 -0.58; Ti 0.40 -3.13 -1.34; Ti -1.99 -2.48 1.52"}, "host_atoms_displaced_over_1_Å_at_the_start": {}, "rise_in_the_cell's_pressure_on_insertion_GPa": 0.03, "estimated_change_at_a_relaxed_volume_eV": {"solution_energy": 0.0, "barrier": 0.0}, "at_the_top": {"neighbours": {"O": {"count": 3, "shortest_Å": 1.57, "mean_Å": 1.61}, "Ti": {"count": 4, "shortest_Å": 2.57, "mean_Å": 2.61}}, "charge_e": null, "moment_μB": 0.0, "cell's_moment_μB": 1.3, "atoms_near": "O -0.84 -1.32 -0.18; O -0.52 0.76 1.31; O 1.57 -0.44 -0.39; O -0.44 1.54 -1.42; Ti 0.84 -2.43 -0.06; Ti -1.52 -1.06 1.79; Ti 1.51 1.12 -1.84; Ti -0.10 2.60 0.63; O 1.04 -1.58 1.90; O 1.72 2.44 -0.33; O 0.69 -0.08 -3.03; Ti -1.27 0.41 -3.00; Ti 2.97 -1.05 1.22; N -3.25 -0.20 1.15; N -2.22 2.65 0.34; Ti -2.64 1.49 1.84; Ti -1.64 -2.72 -1.62; O -2.91 0.87 -1.90"}, "moving_most_across_the_top": "the guest", "at_the_end": {"neighbours": {"O": {"count": 4, "shortest_Å": 1.6, "mean_Å": 1.66}, "Ti": {"count": 5, "shortest_Å": 2.39, "mean_Å": 2.72}}, "charge_e": null, "moment_μB": 0.0, "cell's_moment_μB": 0.9}, "jump_Å": 2.81, "neighbours_left_behind": 7, "other_atoms_that_moved_over_1_Å": [], "band": [[0.0, 0.0], [0.1, 0.06], [0.3, 0.39], [0.6, 0.57], [1.1, 0.44], [1.6, 0.58], [2.1, 0.9], [2.4, 0.68], [2.8, 0.48]], "other_bands'_tops_eV": ["1.03", "1.06", "1.06", "1.24 (unfinished)"], "proposed_paths_that_gave_no_band": 1, "moved_with_spin": false, "rise_in_the_cell's_pressure_from_start_to_top_GPa": 0.04}}, {"cell": 2, "solution_energy_eV": {"r²SCAN": 0.16, "PBEsol": -0.05, "RPBE": 0.34}, "barrier_eV": {"r²SCAN": 0.82, "PBEsol": 0.79, "RPBE": 0.78}, "top_over_the_element_eV": {"r²SCAN": 0.97, "PBEsol": 0.74, "RPBE": 1.12}, "end_over_start_eV": {"r²SCAN": 0.63, "PBEsol": 0.62, "RPBE": 0.65}, "log10_of_the_hop's_rate_per_s": {"100 °C": {"r²SCAN": 1.8, "PBEsol": 2.3, "RPBE": 2.4, "spread": 0.6}, "400 °C": {"r²SCAN": 7.0, "PBEsol": 7.3, "RPBE": 7.3, "spread": 0.3}}, "host_settled_by_eV": {"r²SCAN": 0.09}, "in_r²SCAN": {"start's_distance_from_the_void_Å": 0.7, "at_the_start": {"neighbours": {"N": {"count": 2, "shortest_Å": 1.69, "mean_Å": 1.75}, "O": {"count": 2, "shortest_Å": 1.62, "mean_Å": 1.72}, "Ti": {"count": 6, "shortest_Å": 2.35, "mean_Å": 2.77}}, "charge_e": null, "moment_μB": 0.0}, "host_atoms_displaced_over_1_Å_at_the_start": {}, "rise_in_the_cell's_pressure_on_insertion_GPa": 0.43, "estimated_change_at_a_relaxed_volume_eV": {"solution_energy": 0.0, "barrier": 0.0}, "at_the_top": {"neighbours": {"N": {"count": 1, "shortest_Å": 1.75, "mean_Å": 1.75}, "O": {"count": 2, "shortest_Å": 1.63, "mean_Å": 1.63}, "Ti": {"count": 3, "shortest_Å": 2.35, "mean_Å": 2.47}}, "charge_e": null, "moment_μB": 0.0, "cell's_moment_μB": 0.3, "atoms_near": "O -0.60 1.45 0.44; O 0.23 -1.03 1.25; N 1.22 -0.40 -1.18; N -2.26 -0.54 0.01; Ti 2.15 -0.69 0.63; Ti -1.88 1.09 -1.17; Ti -1.64 -0.94 1.76; O 1.89 1.15 1.42; O -0.34 1.73 -2.18; O -1.25 -1.73 -2.30; Ti 0.49 2.57 1.75; Ti 0.95 0.51 -3.03; Ti 0.86 -2.22 -2.30; O 0.55 -3.21 -0.61; Ti 0.13 -3.10 1.29"}, "moving_most_across_the_top": "the guest", "at_the_end": {"neighbours": {"N": {"count": 1, "shortest_Å": 1.89, "mean_Å": 1.89}, "O": {"count": 3, "shortest_Å": 1.57, "mean_Å": 1.67}, "Ti": {"count": 4, "shortest_Å": 2.22, "mean_Å": 2.63}}, "charge_e": null, "moment_μB": 0.0}, "jump_Å": 2.4, "neighbours_left_behind": 6, "other_atoms_that_moved_over_1_Å": [], "band": [[0.0, 0.0], [0.4, 0.29], [0.8, 0.39], [1.3, 0.72], [1.8, 0.8], [2.0, 0.74], [2.4, 0.64]], "other_bands'_tops_eV": ["0.80", "0.94", "1.08", "0.95 (unfinished)", "1.24 (unfinished)", "1.26 (unfinished)"], "moved_with_spin": false, "rise_in_the_cell's_pressure_from_start_to_top_GPa": 0.14}}, {"cell": 3, "solution_energy_eV": {"r²SCAN": -0.92, "PBEsol": -0.99, "RPBE": -0.77}, "barrier_eV": {"r²SCAN": 1.0, "PBEsol": 0.96, "RPBE": 0.7}, "top_over_the_element_eV": {"r²SCAN": 0.09, "PBEsol": -0.03, "RPBE": -0.07}, "end_over_start_eV": {"r²SCAN": 0.47, "PBEsol": 0.28, "RPBE": 0.47}, "log10_of_the_hop's_rate_per_s": {"100 °C": {"r²SCAN": -0.6, "PBEsol": -0.1, "RPBE": 3.4, "spread": 4.0}, "400 °C": {"r²SCAN": 5.6, "PBEsol": 5.9, "RPBE": 7.9, "spread": 2.3}}, "in_r²SCAN": {"start's_distance_from_the_void_Å": 0.8, "at_the_start": {"neighbours": {"O": {"count": 3, "shortest_Å": 1.52, "mean_Å": 1.54}, "Ti": {"count": 4, "shortest_Å": 2.62, "mean_Å": 2.77}}, "charge_e": null, "moment_μB": 0.0, "cell's_moment_μB": 1.7, "atoms_near": "O 1.13 0.10 -1.01; O -1.03 0.91 0.66; O -0.22 -1.41 0.69; Ti 0.99 -2.23 -0.95; Ti -1.73 -0.63 1.95; Ti 1.30 -1.76 1.84; O -1.30 0.72 -2.47; Ti -1.88 2.09 -0.86; O 2.56 1.58 0.54; Ti 1.67 2.42 -1.05; Ti -0.50 2.69 1.56; Ti 3.13 -0.05 -0.43; O 1.02 1.72 2.52; O -0.71 -2.44 -1.98; N 2.55 -2.00 0.36; N -0.05 3.24 -0.39"}, "host_atoms_displaced_over_1_Å_at_the_start": {}, "rise_in_the_cell's_pressure_on_insertion_GPa": 1.06, "estimated_change_at_a_relaxed_volume_eV": {"solution_energy": -0.02, "barrier": -0.05}, "at_the_top": {"neighbours": {"O": {"count": 3, "shortest_Å": 1.56, "mean_Å": 1.59}, "Ti": {"count": 3, "shortest_Å": 2.43, "mean_Å": 2.59}}, "charge_e": null, "moment_μB": 0.0, "cell's_moment_μB": 1.1, "atoms_near": "O -0.89 -1.27 -0.16; O 0.39 0.98 1.20; O 0.33 0.78 -1.35; O 1.46 -1.34 1.39; Ti 0.12 2.41 -0.19; N -2.11 1.29 -0.26; Ti 0.11 -0.44 2.60; Ti 0.06 -0.82 -2.57; O 1.04 -2.09 -1.41; Ti -2.28 -1.88 0.96; Ti -1.47 1.64 -2.23; O 3.14 0.08 -0.79; Ti 2.68 -1.88 -0.23; N -1.85 -0.43 -2.74; Ti -3.19 -0.29 -1.26; Ti -2.97 0.82 1.56; Ti -0.40 -3.35 -0.79"}, "moving_most_across_the_top": "the guest", "at_the_end": {"neighbours": {"N": {"count": 1, "shortest_Å": 1.64, "mean_Å": 1.64}, "O": {"count": 2, "shortest_Å": 1.61, "mean_Å": 1.63}, "Ti": {"count": 5, "shortest_Å": 2.52, "mean_Å": 2.64}}, "charge_e": null, "moment_μB": 0.0, "cell's_moment_μB": 1.1}, "jump_Å": 2.61, "neighbours_left_behind": 4, "other_atoms_that_moved_over_1_Å": [], "band": [[0.0, 0.0], [0.6, 0.17], [0.7, 0.44], [1.4, 0.82], [1.9, 0.92], [2.5, 0.6], [2.6, 0.47], [2.6, 0.44]], "other_bands'_tops_eV": ["0.92", "1.28", "1.28 (unfinished)", "1.29 (unfinished)", "1.37 (unfinished)"], "moved_with_spin": false}}, {"cell": 3, "solution_energy_eV": {"r²SCAN": 0.11, "PBEsol": -0.11, "RPBE": 0.41}, "barrier_eV": {"PBEsol": 1.75, "RPBE": 1.44}, "top_over_the_element_eV": {"PBEsol": 1.64, "RPBE": 1.85}, "end_over_start_eV": {"PBEsol": 0.9, "RPBE": 0.34}, "log10_of_the_hop's_rate_per_s": {"100 °C": {"r²SCAN": -9.5, "PBEsol": -10.7, "RPBE": -6.5, "spread": 4.2}, "400 °C": {"r²SCAN": 0.7, "PBEsol": 0.1, "RPBE": 2.4, "spread": 2.3}}, "in_r²SCAN": {"start's_distance_from_the_void_Å": 0.8, "at_the_start": {"neighbours": {"N": {"count": 2, "shortest_Å": 1.62, "mean_Å": 1.64}, "Ti": {"count": 7, "shortest_Å": 2.44, "mean_Å": 2.6}}, "charge_e": null, "moment_μB": 0.0, "cell's_moment_μB": 0.1}, "host_atoms_displaced_over_1_Å_at_the_start": {}, "rise_in_the_cell's_pressure_on_insertion_GPa": -0.32, "estimated_change_at_a_relaxed_volume_eV": {"solution_energy": 0.0, "barrier": -0.01}, "at_the_top": {"neighbours": {"N": {"count": 1, "shortest_Å": 1.67, "mean_Å": 1.67}, "O": {"count": 2, "shortest_Å": 1.56, "mean_Å": 1.56}, "Ti": {"count": 5, "shortest_Å": 2.29, "mean_Å": 2.54}}, "charge_e": null, "moment_μB": 0.1, "cell's_moment_μB": 0.5, "atoms_near": "O -1.35 -0.48 -0.61; O -0.22 -0.19 1.54; N 1.50 -0.20 -0.70; Ti 0.03 -1.49 -1.74; Ti 1.84 -0.12 1.55; Ti -0.60 1.89 1.61; Ti -1.89 1.18 -1.42; N 0.03 0.64 -2.62; N 1.61 1.87 1.13; Ti -2.47 -0.26 1.27; N -2.33 1.62 0.57; N -0.26 -2.91 -0.20; Ti 2.78 1.52 -0.74; Ti -1.08 -2.68 1.76; N 2.54 -1.91 1.23; O -1.13 3.02 -1.32; Ti 3.17 -1.41 -0.70"}, "moving_most_across_the_top": "the guest", "at_the_end": {"neighbours": {"N": {"count": 1, "shortest_Å": 1.57, "mean_Å": 1.57}, "O": {"count": 2, "shortest_Å": 1.51, "mean_Å": 1.52}, "Ti": {"count": 6, "shortest_Å": 2.35, "mean_Å": 2.65}}, "charge_e": null, "moment_μB": 0.0, "cell's_moment_μB": 0.1}, "jump_Å": 2.85, "neighbours_left_behind": 6, "other_atoms_that_moved_over_1_Å": [], "band": [[0.0, 0.0], [0.3, 0.11], [0.3, 0.43], [0.8, 0.94], [1.1, 1.56], [1.5, 1.63], [2.3, 1.24], [2.7, 0.85], [2.9, 0.71]], "other_bands'_tops_eV": ["1.64", "1.64", "1.65", "1.65", "2.29 (unfinished)"], "moved_with_spin": false, "rise_in_the_cell's_pressure_from_start_to_top_GPa": 1.03}}], "run_times": ["a search for paths on the learned potential PET-MAD-S 1.6 (121 atoms): 2,664 s on 16 vCPUs (AMD EPYC).", "r²SCAN relaxations and elastic bands in our DFT code, for a guest in a void, 18 runs (121 atoms): 30 to 96 s each on one H100.", "searches for saddles and their ends with a learned potential, and not DFT, 8 runs (121 atoms): 43 to 171 s each on one shared H100.", "a search for paths on the learned potential PET-MAD-S 1.6, 4 runs (121 atoms): 1,460 to 3,282 s each on 4 vCPUs (AMD EPYC).", "searches for lower electronic states, and single points in r²SCAN, PBEsol and RPBE, in our DFT code, 10 runs (120 to 121 atoms): 38 to 284 s each on one H100.", "r²SCAN relaxation of an element's crystal in our DFT code (2 atoms): 9 s on 8 vCPUs (AMD EPYC 9755).", "PBEsol relaxation of an element's crystal in our DFT code (2 atoms): 7 s on 8 vCPUs (AMD EPYC 9755).", "RPBE relaxation of an element's crystal in our DFT code (2 atoms): 7 s on 8 vCPUs (AMD EPYC 9755).", "searches for lower electronic states, and single points in r²SCAN, PBEsol and RPBE, in our DFT code, 3 runs (120 atoms): 40 to 101 s each on one H200."]}